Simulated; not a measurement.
{"material": "VB₂ on AlN(0001)", "family": "contacts to nitride semiconductors", "design": {"semiconductor": "AlN", "face": "(0001)", "contact": "VB2"}, "name": "VB₂ on AlN(0001)", "semiconductor": "AlN", "semiconductor_face": "(0001)", "contact": "VB2", "contact_structure": "relaxed from COD 2107290", "contact_space_group": "P6/mmm", "spin": "none, so any magnetic order is left out", "terminating_element": null, "segregated_element": null, "method": "Periodic cells of alternating semiconductor and contact, each with two interfaces and its own orientation of the contact, which takes the strain. The learned potential PET-MAD chose each cell's endings and arrangement. Our DFT code then relaxed all but the semiconductor's middle in r²SCAN (PAW, 480 eV). A barrier joins r²SCAN's Fermi level to the bulk's HSE06 band edges through the electrostatic potential in that middle, with spin–orbit coupling in the valence edge. It is the named face's, and the interface energy is the mean of that face's and the opposite one's. The interface energy is against the bulk semiconductor and the strained contact, whose strain energy is the learned potential's, at the chemical potentials given, which are in the middle of any range that is left free, and against the pure element for any added atoms. That with no reservoir has each cell at the potentials that favour it least, of those that the two crystals allow. A relaxation has settled once its forces are under 0.12 eV/Å and the next step promises under 0.03 eV, or once they are under 0.35 eV/Å and two steps have gained under 0.03 eV.", "check_against_measurements": {"summary": "This method failed its comparison with measurements on such contacts. Against published electron barriers of 13 contacts on GaN and AlN, it was 1.16 eV off (root mean square), though studies of n-type and p-type layers differ by more than that among themselves. Within one study, the difference between two contacts was 1.00 eV off, which is worse than the 0.42 eV of predicting none. AlGaN₂, BN, most compounds and interface energies are unchecked. That comparison came before the search was made to favour stoichiometric faces, and a rerun of most of its cases was still worse than predicting none. The calculated gaps of GaN and AlN are 3.15 and 5.61 eV, against a measured 3.43 (Liu et al., MRS Proceedings) and 6.02 (Physical Review B 82, 075208, 2010). So these values are this method's, and aren't known to be a real contact's.", "properties": {}}, "notes": ["on this polar face the barrier is rough, as the potential's slope in the semiconductor's middle is followed in a straight line to the face", "every interface is clean and at 0 K; the search lets the outer 3 to 4 Å of each crystal mix, which for a reactive metal can take up most or all of the contact, as that may be only 11 Å thick", "the search is short and can miss the lowest arrangement, and the barriers have no image lowering or band bending", "the k-mesh is shifted to leave out the zone's centre, so states at a band's very edge aren't sampled; a negative barrier means that the Fermi level lies in the band, and its size is rough", "VASP supplied the band edges' small steps from the k-mesh to the true extrema, and the spin–orbit shift", "in choosing the cells, any more or less N than a stoichiometric face has was priced at whichever end of the semiconductor's range of chemical potentials favours it least", "the search could add or remove outer atoms, so the element that meets the contact needn't be the one that usually ends this face"], "electron_barrier_eV": 2.85, "hole_barrier_eV": 2.76, "hse06_band_gap_eV": 5.61, "interface_energy_J_per_m2": 2.57, "interface_energy_with_no_reservoir_J_per_m2": 2.69, "values_are": "means over the cells", "cells_without_a_result": 0, "barrier_standard_error_eV": 0.22, "barrier_standard_error_is": "from these cells' scatter", "chemical_potentials_against_the_elements_eV": {"Al": -1.63, "N": -1.63, "V": -1.16, "B": -0.58}, "cells": [{"contact_face": "(0001)", "contact_strains_percent": [4.0, 4.0], "area_angstrom2": 25.1, "formula": "Al27B30N27V15", "electron_barrier_eV": 3.27, "hole_barrier_eV": 2.34, "interface_energy_J_per_m2": 2.04, "rough_electron_barrier_at_the_opposite_face_eV": 2.83, "k_mesh": [6, 6, 1], "largest_force_eV_per_angstrom": 0.13, "relaxation_settled": true, "thickest_mixed_layer_angstrom": 0.0, "contact_atoms": 45, "contact_atoms_over_3.6_angstrom_from_the_semiconductors": 36, "structure_from_the_learned_potential": {"lattice_angstrom": [[0.0, 5.38, 0.0], [-4.659, -2.69, 0.0], [-0.001, 0.011, 38.062]], "species": ["V", "V", "V", "B", "B", "B", "B", "B", "B", "V", "V", "V", "N", "N", "N", "Al", "Al", "Al", "N", "N", "N", "Al", "Al", "Al", "N", "N", "N", "Al", "Al", "Al", "N", "N", "N", "Al", "Al", "Al", "N", "N", "N", "Al", "Al", "Al", "N", "N", "N", "Al", "Al", "Al", "N", "N", "N", "Al", "Al", "Al", "N", "N", "N", "Al", "Al", "Al", "N", "N", "N", "Al", "Al", "Al", "B", "B", "B", "B", "B", "B", "V", "V", "V", "B", "B", "B", "B", "B", "B", "V", "V", "V", "B", "B", "B", "B", "B", "B", "V", "V", "V", "B", "B", "B", "B", "B", "B"], "cartesian_positions_angstrom": [[0.005, -0.004, -15.116], [-1.548, 2.686, -15.116], [-3.1, -0.004, -15.116], [-3.101, 1.791, -13.537], [-1.548, -0.899, -13.537], [0.005, 1.791, -13.537], [0.005, 3.585, -13.529], [-1.548, 0.895, -13.529], [-3.101, -1.794, -13.529], [0.006, -0.001, -12.191], [-1.547, 2.689, -12.191], [-3.1, -0.001, -12.191], [-4.657, 2.688, -10.24], [-1.551, 2.688, -10.24], [-3.104, -0.002, -10.24], [-4.657, -0.899, -9.662], [-1.552, 4.481, -9.662], [-3.104, 1.791, -9.662], [0.0, 1.792, -7.781], [-1.553, -0.898, -7.781], [-3.106, 1.792, -7.781], [0.0, -0.001, -7.167], [-1.553, 2.689, -7.167], [-3.106, -0.001, -7.167], [-3.106, -0.001, -5.281], [-0.0, -0.001, -5.281], [-1.553, 2.689, -5.281], [-0.0, 1.792, -4.672], [-1.553, 4.482, -4.672], [-3.106, 1.792, -4.672], [0.0, 1.793, -2.781], [-1.553, 4.483, -2.781], [-3.106, 1.793, -2.781], [-3.106, 0.0, -2.193], [0.0, 0.0, -2.193], [-1.553, 2.69, -2.193], [-3.106, 0.0, -0.294], [0.0, 0.0, -0.294], [-1.553, 2.69, -0.294], [0.0, 1.793, 0.294], [-1.553, 4.483, 0.294], [-3.106, 1.793, 0.294], [0.0, 1.793, 2.193], [-1.553, 4.483, 2.193], [-3.106, 1.793, 2.193], [-3.106, 0.0, 2.781], [0.0, 0.0, 2.781], [-1.553, 2.69, 2.781], [-3.106, -0.0, 4.682], [-0.0, 0.0, 4.682], [-1.553, 2.69, 4.682], [-0.0, 1.794, 5.27], [-1.553, 4.483, 5.27], [-3.106, 1.793, 5.27], [-1.554, -0.895, 7.173], [-0.0, 1.794, 7.173], [-3.106, 1.795, 7.173], [-0.0, 0.001, 7.759], [-3.106, 0.002, 7.758], [-1.553, 2.691, 7.759], [-0.001, 0.001, 9.67], [-3.107, 0.001, 9.67], [-1.554, 2.691, 9.67], [-1.554, -0.894, 10.261], [-0.001, 1.795, 10.261], [-3.107, 1.795, 10.261], [-1.55, 0.898, 12.48], [-3.103, 3.588, 12.48], [-4.656, 0.898, 12.48], [-4.656, -0.895, 12.488], [-3.103, 1.795, 12.488], [-1.55, 4.485, 12.488], [-3.104, 0.005, 14.027], [-1.551, 2.695, 14.027], [-4.657, -2.685, 14.027], [-3.104, 1.798, 15.479], [-1.55, -0.892, 15.479], [-4.656, -0.892, 15.479], [-3.104, -1.788, 15.487], [-1.551, 0.901, 15.487], [-4.657, 0.901, 15.487], [-3.103, 0.005, 16.983], [-4.656, -2.684, 16.983], [-1.55, 2.695, 16.983], [-1.55, -0.891, 18.483], [-3.103, -1.787, 18.482], [-3.103, 1.799, 18.483], [-4.656, 0.902, 18.482], [-4.656, -0.891, 18.483], [-1.55, 0.902, 18.482], [-3.102, 0.007, 19.974], [-4.655, -2.683, 19.974], [-1.549, 2.696, 19.974], [-1.55, -0.89, 21.487], [-3.103, -1.786, 21.487], [-3.102, 1.8, 21.487], [-4.656, 0.904, 21.487], [-4.656, -0.89, 21.487], [-1.55, 0.904, 21.487]]}, "structure_relaxed_in_r2scan": {"lattice_angstrom": [[0.0, 5.38, 0.0], [-4.659, -2.69, 0.0], [-0.0, 0.006, 37.914]], "species": ["V", "V", "V", "B", "B", "B", "B", "B", "B", "V", "V", "V", "N", "N", "N", "Al", "Al", "Al", "N", "N", "N", "Al", "Al", "Al", "N", "N", "N", "Al", "Al", "Al", "N", "N", "N", "Al", "Al", "Al", "N", "N", "N", "Al", "Al", "Al", "N", "N", "N", "Al", "Al", "Al", "N", "N", "N", "Al", "Al", "Al", "N", "N", "N", "Al", "Al", "Al", "N", "N", "N", "Al", "Al", "Al", "B", "B", "B", "B", "B", "B", "V", "V", "V", "B", "B", "B", "B", "B", "B", "V", "V", "V", "B", "B", "B", "B", "B", "B", "V", "V", "V", "B", "B", "B", "B", "B", "B"], "cartesian_positions_angstrom": [[0.002, -0.001, -15.05], [-1.551, 2.689, -15.05], [-3.104, -0.001, -15.05], [-3.104, 1.792, -13.508], [-1.551, -0.898, -13.508], [0.002, 1.792, -13.508], [0.001, 3.586, -13.507], [-1.552, 0.896, -13.507], [-3.105, -1.794, -13.507], [0.002, -0.001, -12.212], [-1.551, 2.689, -12.212], [-3.104, -0.001, -12.212], [-4.658, 2.689, -10.225], [-1.552, 2.689, -10.225], [-3.105, -0.001, -10.225], [-4.658, -0.897, -9.666], [-1.552, 4.482, -9.666], [-3.105, 1.792, -9.666], [0.001, 1.793, -7.76], [-1.552, -0.897, -7.76], [-3.105, 1.793, -7.76], [0.001, -0.0, -7.174], [-1.552, 2.69, -7.174], [-3.105, -0.0, -7.174], [-3.106, -0.0, -5.272], [0.0, -0.0, -5.272], [-1.553, 2.69, -5.272], [0.0, 1.793, -4.682], [-1.553, 4.483, -4.682], [-3.106, 1.793, -4.682], [0.0, 1.793, -2.781], [-1.553, 4.483, -2.781], [-3.106, 1.793, -2.781], [-3.106, 0.0, -2.193], [0.0, 0.0, -2.193], [-1.553, 2.69, -2.193], [-3.106, 0.0, -0.294], [0.0, 0.0, -0.294], [-1.553, 2.69, -0.294], [0.0, 1.793, 0.294], [-1.553, 4.483, 0.294], [-3.106, 1.793, 0.294], [0.0, 1.793, 2.193], [-1.553, 4.483, 2.193], [-3.106, 1.793, 2.193], [-3.106, 0.0, 2.781], [0.0, 0.0, 2.781], [-1.553, 2.69, 2.781], [-3.106, 0.001, 4.679], [-0.0, 0.001, 4.679], [-1.553, 2.691, 4.679], [0.0, 1.794, 5.276], [-1.553, 4.484, 5.276], [-3.106, 1.794, 5.276], [-1.553, -0.894, 7.173], [-0.0, 1.796, 7.173], [-3.106, 1.795, 7.173], [-0.0, 0.002, 7.771], [-3.106, 0.002, 7.771], [-1.553, 2.692, 7.771], [-0.0, 0.003, 9.667], [-3.106, 0.003, 9.667], [-1.553, 2.693, 9.667], [-1.554, -0.893, 10.276], [-0.0, 1.796, 10.276], [-3.106, 1.796, 10.276], [-1.548, 0.9, 12.526], [-3.101, 3.589, 12.526], [-4.654, 0.9, 12.526], [-4.658, -0.892, 12.518], [-3.105, 1.798, 12.518], [-1.552, 4.488, 12.518], [-3.102, 0.004, 14.031], [-1.549, 2.693, 14.031], [-4.655, -2.686, 14.031], [-3.104, 1.798, 15.475], [-1.551, -0.892, 15.475], [-4.657, -0.892, 15.475], [-3.102, -1.79, 15.485], [-1.549, 0.9, 15.485], [-4.654, 0.9, 15.485], [-3.103, 0.004, 16.962], [-4.656, -2.685, 16.962], [-1.55, 2.694, 16.962], [-1.551, -0.891, 18.442], [-3.102, -1.789, 18.441], [-3.104, 1.799, 18.442], [-4.655, 0.901, 18.441], [-4.657, -0.891, 18.442], [-1.549, 0.901, 18.441], [-3.104, 0.005, 19.917], [-4.657, -2.684, 19.917], [-1.551, 2.695, 19.917], [-1.552, -0.891, 21.411], [-3.104, -1.788, 21.408], [-3.105, 1.799, 21.411], [-4.656, 0.902, 21.408], [-4.658, -0.891, 21.411], [-1.551, 0.902, 21.408]]}}, {"contact_face": "(11-20)", "contact_strains_percent": [4.0, 3.1], "area_angstrom2": 33.4, "formula": "Al36B34N36V18", "electron_barrier_eV": 2.56, "hole_barrier_eV": 3.05, "interface_energy_J_per_m2": 2.89, "rough_electron_barrier_at_the_opposite_face_eV": 1.85, "k_mesh": [6, 6, 1], "largest_force_eV_per_angstrom": 0.073, "relaxation_settled": true, "thickest_mixed_layer_angstrom": 0.0, "contact_atoms": 52, "contact_atoms_over_3.6_angstrom_from_the_semiconductors": 34, "structure_from_the_learned_potential": {"lattice_angstrom": [[6.212, 0.0, 0.0], [-3.106, 5.38, 0.0], [-0.781, -0.066, 36.003]], "species": ["V", "V", "B", "B", "B", "B", "V", "V", "B", "B", "B", "B", "V", "V", "B", "B", "N", "N", "N", "N", "Al", "Al", "Al", "Al", "N", "N", "N", "N", "Al", "Al", "Al", "Al", "N", "N", "N", "N", "Al", "Al", "Al", "Al", "N", "N", "N", "N", "Al", "Al", "Al", "Al", "N", "N", "N", "N", "Al", "Al", "Al", "Al", "N", "N", "N", "N", "Al", "Al", "Al", "Al", "N", "N", "N", "N", "Al", "Al", "Al", "Al", "N", "N", "N", "N", "Al", "Al", "Al", "Al", "N", "N", "N", "N", "Al", "Al", "Al", "Al", "B", "B", "B", "B", "V", "V", "B", "B", "B", "B", "V", "V", "V", "V", "B", "B", "B", "B", "B", "B", "B", "B", "V", "V", "B", "B", "B", "B", "V", "V", "B", "B", "B", "B", "V", "V"], "cartesian_positions_angstrom": [[2.048, 2.972, -14.829], [3.601, 0.282, -14.829], [2.837, 5.221, -14.801], [4.39, 2.531, -14.801], [1.276, 0.733, -14.79], [-0.277, 3.423, -14.79], [-0.312, 1.612, -13.416], [-1.865, 4.302, -13.416], [2.032, 1.17, -13.283], [0.479, 3.86, -13.283], [2.082, 4.785, -13.275], [3.634, 2.095, -13.275], [3.589, 0.275, -12.078], [2.036, 2.964, -12.078], [4.376, 2.517, -11.792], [2.823, 5.206, -11.792], [4.652, 2.682, -10.312], [3.099, 5.372, -10.312], [3.13, 0.011, -10.218], [1.577, 2.7, -10.218], [0.016, 1.799, -9.716], [-1.537, 4.489, -9.716], [3.106, 1.79, -9.607], [1.553, 4.48, -9.607], [-0.005, 1.789, -7.825], [-1.558, 4.478, -7.825], [3.11, 1.794, -7.757], [1.557, 4.484, -7.757], [0.006, 0.002, -7.165], [-1.547, 2.692, -7.165], [-0.007, 5.374, -7.162], [1.546, 2.684, -7.162], [0.004, 0.001, -5.285], [-1.549, 2.691, -5.285], [3.102, -0.003, -5.283], [1.549, 2.686, -5.283], [1.552, 4.482, -4.672], [3.105, 1.792, -4.672], [-1.553, 4.482, -4.665], [0.0, 1.793, -4.665], [1.553, 4.483, -2.781], [3.106, 1.793, -2.781], [-1.553, 4.483, -2.781], [0.0, 1.793, -2.781], [0.0, 0.0, -2.193], [-1.553, 2.69, -2.193], [3.106, 0.0, -2.193], [1.553, 2.69, -2.193], [0.0, 0.0, -0.294], [-1.553, 2.69, -0.294], [3.106, 0.0, -0.294], [1.553, 2.69, -0.294], [1.553, 4.483, 0.294], [3.106, 1.793, 0.294], [-1.553, 4.483, 0.294], [0.0, 1.793, 0.294], [1.553, 4.483, 2.193], [3.106, 1.793, 2.193], [-1.553, 4.483, 2.193], [0.0, 1.793, 2.193], [0.0, 0.0, 2.781], [-1.553, 2.69, 2.781], [3.106, 0.0, 2.781], [1.553, 2.69, 2.781], [-0.002, -0.004, 4.694], [-1.555, 2.686, 4.694], [3.107, 0.006, 4.688], [1.554, 2.696, 4.688], [1.545, 4.485, 5.268], [3.098, 1.795, 5.268], [-1.547, 4.483, 5.254], [0.006, 1.793, 5.254], [0.019, 1.79, 7.16], [-1.534, 4.479, 7.16], [3.087, 1.802, 7.198], [1.534, 4.492, 7.198], [-3.091, 5.371, 7.707], [-1.538, 2.681, 7.707], [3.09, 0.014, 7.768], [1.537, 2.704, 7.768], [-3.06, 5.339, 9.592], [-1.507, 2.65, 9.591], [3.082, 0.043, 9.765], [1.529, 2.732, 9.765], [3.14, 1.875, 10.248], [1.587, 4.565, 10.248], [0.003, 1.721, 10.27], [-1.55, 4.411, 10.27], [-1.093, 3.393, 12.319], [0.46, 0.703, 12.319], [3.631, 2.465, 12.345], [2.078, 5.155, 12.345], [2.859, 0.172, 12.402], [1.306, 2.862, 12.402], [1.287, 1.109, 13.788], [-0.266, 3.799, 13.788], [2.83, 1.998, 13.803], [1.278, 4.688, 13.803], [3.595, 4.269, 13.837], [5.148, 1.579, 13.837], [2.827, 0.213, 15.304], [1.274, 2.903, 15.304], [-1.057, 3.358, 15.291], [0.496, 0.668, 15.291], [3.607, 2.465, 15.296], [2.054, 5.155, 15.296], [1.271, 4.698, 16.772], [2.824, 2.009, 16.772], [-0.272, 3.808, 16.77], [1.281, 1.118, 16.77], [3.604, 4.256, 16.765], [5.157, 1.566, 16.765], [-1.06, 3.355, 18.248], [0.492, 0.665, 18.248], [3.611, 2.465, 18.25], [2.058, 5.155, 18.25], [1.275, 2.909, 18.253], [2.828, 0.219, 18.253], [2.82, 2.009, 19.726], [1.267, 4.698, 19.726], [1.281, 1.119, 19.726], [-0.272, 3.809, 19.726], [5.163, 1.569, 19.729], [3.61, 4.258, 19.729]]}, "structure_relaxed_in_r2scan": {"lattice_angstrom": [[6.212, 0.0, 0.0], [-3.106, 5.38, 0.0], [-0.759, -0.118, 36.004]], "species": ["V", "V", "B", "B", "B", "B", "V", "V", "B", "B", "B", "B", "V", "V", "B", "B", "N", "N", "N", "N", "Al", "Al", "Al", "Al", "N", "N", "N", "N", "Al", "Al", "Al", "Al", "N", "N", "N", "N", "Al", "Al", "Al", "Al", "N", "N", "N", "N", "Al", "Al", "Al", "Al", "N", "N", "N", "N", "Al", "Al", "Al", "Al", "N", "N", "N", "N", "Al", "Al", "Al", "Al", "N", "N", "N", "N", "Al", "Al", "Al", "Al", "N", "N", "N", "N", "Al", "Al", "Al", "Al", "N", "N", "N", "N", "Al", "Al", "Al", "Al", "B", "B", "B", "B", "V", "V", "B", "B", "B", "B", "V", "V", "V", "V", "B", "B", "B", "B", "B", "B", "B", "B", "V", "V", "B", "B", "B", "B", "V", "V", "B", "B", "B", "B", "V", "V"], "cartesian_positions_angstrom": [[2.056, 2.977, -14.807], [3.609, 0.287, -14.807], [2.825, 5.215, -14.777], [4.378, 2.526, -14.776], [1.271, 0.731, -14.763], [-0.282, 3.421, -14.763], [-0.303, 1.616, -13.387], [-1.856, 4.305, -13.387], [2.019, 1.165, -13.251], [0.466, 3.855, -13.251], [2.053, 4.767, -13.261], [3.606, 2.077, -13.261], [3.581, 0.271, -12.042], [2.028, 2.961, -12.042], [4.399, 2.538, -11.797], [2.846, 5.228, -11.797], [4.637, 2.676, -10.291], [3.084, 5.365, -10.291], [3.134, 0.014, -10.155], [1.581, 2.704, -10.155], [0.011, 1.798, -9.738], [-1.542, 4.488, -9.739], [3.102, 1.789, -9.596], [1.549, 4.479, -9.596], [-0.008, 1.788, -7.805], [-1.561, 4.478, -7.805], [3.113, 1.796, -7.723], [1.56, 4.486, -7.723], [0.009, 0.004, -7.169], [-1.544, 2.694, -7.169], [-0.009, 5.373, -7.172], [1.544, 2.684, -7.172], [0.005, 0.002, -5.273], [-1.548, 2.692, -5.273], [3.101, -0.003, -5.273], [1.548, 2.687, -5.273], [1.552, 4.482, -4.684], [3.105, 1.792, -4.684], [-1.552, 4.483, -4.674], [0.001, 1.793, -4.674], [1.553, 4.483, -2.781], [3.106, 1.793, -2.781], [-1.553, 4.483, -2.781], [0.0, 1.793, -2.781], [0.0, 0.0, -2.193], [-1.553, 2.69, -2.193], [3.106, 0.0, -2.193], [1.553, 2.69, -2.193], [0.0, 0.0, -0.294], [-1.553, 2.69, -0.294], [3.106, 0.0, -0.294], [1.553, 2.69, -0.294], [1.553, 4.483, 0.294], [3.106, 1.793, 0.294], [-1.553, 4.483, 0.294], [0.0, 1.793, 0.294], [1.553, 4.483, 2.193], [3.106, 1.793, 2.193], [-1.553, 4.483, 2.193], [0.0, 1.793, 2.193], [0.0, 0.0, 2.781], [-1.553, 2.69, 2.781], [3.106, 0.0, 2.781], [1.553, 2.69, 2.781], [-0.004, 0.006, 4.681], [-1.557, 2.696, 4.681], [3.104, 0.014, 4.676], [1.551, 2.703, 4.676], [1.544, 4.494, 5.278], [3.097, 1.805, 5.278], [-1.55, 4.494, 5.266], [0.002, 1.804, 5.266], [0.009, 1.809, 7.156], [-1.544, 4.499, 7.156], [3.087, 1.817, 7.184], [1.534, 4.507, 7.184], [-3.098, 5.393, 7.737], [-1.545, 2.703, 7.737], [3.088, 0.029, 7.789], [1.535, 2.718, 7.789], [-3.076, 5.38, 9.602], [-1.523, 2.69, 9.602], [3.09, 0.058, 9.73], [1.537, 2.748, 9.73], [3.134, 1.882, 10.263], [1.581, 4.572, 10.263], [-0.004, 1.773, 10.316], [-1.557, 4.463, 10.316], [-1.065, 3.309, 12.348], [0.488, 0.619, 12.348], [3.645, 2.387, 12.382], [2.092, 5.076, 12.382], [2.85, 0.122, 12.486], [1.297, 2.812, 12.486], [1.296, 1.046, 13.824], [-0.257, 3.736, 13.824], [2.84, 1.941, 13.833], [1.287, 4.631, 13.833], [3.617, 4.2, 13.883], [5.17, 1.511, 13.883], [2.842, 0.155, 15.328], [1.289, 2.845, 15.328], [-1.044, 3.296, 15.321], [0.509, 0.606, 15.321], [3.62, 2.404, 15.323], [2.067, 5.093, 15.323], [1.283, 4.639, 16.799], [2.836, 1.949, 16.799], [-0.257, 3.752, 16.798], [1.296, 1.062, 16.798], [3.616, 4.197, 16.778], [5.169, 1.508, 16.778], [-1.049, 3.293, 18.274], [0.504, 0.603, 18.274], [3.624, 2.413, 18.274], [2.071, 5.103, 18.274], [1.289, 2.851, 18.279], [2.842, 0.161, 18.279], [2.835, 1.953, 19.749], [1.282, 4.643, 19.749], [1.294, 1.066, 19.751], [-0.259, 3.755, 19.751], [5.164, 1.507, 19.763], [3.611, 4.196, 19.763]]}}, {"contact_face": "(10-11)", "contact_strains_percent": [3.5, -4.7], "area_angstrom2": 58.5, "formula": "Al63B69N63V35", "electron_barrier_eV": 2.71, "hole_barrier_eV": 2.9, "interface_energy_J_per_m2": 2.77, "rough_electron_barrier_at_the_opposite_face_eV": 2.72, "k_mesh": [4, 4, 1], "largest_force_eV_per_angstrom": 0.064, "relaxation_settled": true, "thickest_mixed_layer_angstrom": 0.0, "contact_atoms": 104, "contact_atoms_over_3.6_angstrom_from_the_semiconductors": 75, "structure_from_the_learned_potential": {"lattice_angstrom": [[-1.553, 8.069, 0.0], [-6.212, -5.38, 0.0], [-2.153, -2.457, 36.781]], "species": ["B", "B", "B", "B", "B", "V", "V", "V", "V", "V", "B", "B", "B", "B", "B", "B", "B", "B", "B", "B", "V", "V", "V", "V", "V", "B", "B", "B", "B", "N", "N", "N", "N", "N", "N", "N", "Al", "Al", "Al", "Al", "Al", "Al", "Al", "N", "N", "N", "N", "N", "N", "N", "Al", "Al", "Al", "Al", "Al", "Al", "Al", "N", "N", "N", "N", "N", "N", "N", "Al", "Al", "Al", "Al", "Al", "Al", "Al", "N", "N", "N", "N", "N", "N", "N", "Al", "Al", "Al", "Al", "Al", "Al", "Al", "N", "N", "N", "N", "N", "N", "N", "Al", "Al", "Al", "Al", "Al", "Al", "Al", "N", "N", "N", "N", "N", "N", "N", "Al", "Al", "Al", "Al", "Al", "Al", "Al", "N", "N", "N", "N", "N", "N", "N", "Al", "Al", "Al", "Al", "Al", "Al", "Al", "N", "N", "N", "N", "N", "N", "N", "Al", "Al", "Al", "Al", "Al", "Al", "Al", "N", "N", "N", "N", "N", "N", "N", "Al", "Al", "Al", "Al", "Al", "Al", "Al", "B", "B", "B", "B", "B", "V", "V", "B", "V", "V", "V", "B", "B", "B", "B", "B", "B", "B", "B", "B", "V", "V", "V", "V", "V", "B", "B", "B", "B", "B", "B", "B", "B", "B", "B", "V", "V", "V", "V", "V", "B", "B", "B", "B", "B", "B", "B", "B", "B", "B", "V", "V", "V", "V", "V", "B", "B", "B", "B", "B", "B", "B", "B", "B", "B", "V", "V", "V", "V", "V", "B", "B", "B", "B", "B"], "cartesian_positions_angstrom": [[-2.129, 0.77, -14.605], [-3.99, 2.941, -14.581], [-4.304, -2.979, -14.572], [-1.813, 6.678, -14.575], [-6.16, -0.85, -14.553], [-3.906, -0.774, -14.271], [-6.079, -4.526, -14.266], [-5.763, 1.386, -14.234], [-3.6, 5.143, -14.236], [-1.728, 2.989, -14.232], [-3.507, 1.483, -13.915], [-1.659, -0.704, -13.91], [-5.361, 3.64, -13.883], [-5.676, -2.317, -13.845], [-1.315, 5.213, -13.844], [-4.388, 0.75, -12.663], [-6.207, 2.856, -12.656], [-2.501, -1.443, -12.54], [-6.526, -3.114, -12.5], [-2.18, 4.439, -12.496], [-2.128, 0.797, -12.432], [-1.8, 6.743, -12.419], [-3.974, 2.994, -12.346], [-6.051, -0.774, -12.309], [-4.281, -2.899, -12.257], [-5.978, -4.647, -11.823], [-3.73, -0.495, -11.747], [-1.629, 2.996, -11.692], [-3.437, 5.267, -11.67], [-0.016, 0.023, -10.412], [-3.124, -0.013, -10.341], [-6.243, -0.04, -10.314], [-4.591, 2.695, -10.294], [-4.617, -2.74, -10.17], [-1.578, 2.715, -10.165], [-3.133, 5.401, -10.156], [-6.146, 1.775, -9.786], [-4.704, -0.944, -9.672], [-1.578, -0.876, -9.663], [-6.194, -3.554, -9.654], [-3.138, 1.793, -9.643], [-1.556, 4.515, -9.614], [-4.66, 4.436, -9.607], [-6.218, 1.796, -7.86], [-1.547, -0.878, -7.799], [-4.656, -0.892, -7.787], [-6.22, -3.595, -7.782], [-3.106, 1.773, -7.77], [-1.554, 4.491, -7.746], [-4.651, 4.47, -7.729], [-6.208, 0.013, -7.18], [-7.752, 2.688, -7.176], [-4.667, 2.675, -7.172], [-4.658, -2.694, -7.171], [-1.558, 2.687, -7.16], [-3.109, -0.005, -7.155], [-3.108, 5.385, -7.154], [-4.664, -2.689, -5.281], [-6.208, 0.007, -5.288], [-3.104, -0.006, -5.275], [-4.664, 2.68, -5.281], [0.005, -0.005, -5.288], [-1.555, 2.687, -5.275], [-3.105, 5.386, -5.271], [-6.212, -3.588, -4.674], [-1.55, 4.485, -4.677], [-4.661, -0.898, -4.673], [-6.212, 1.791, -4.668], [-1.55, -0.896, -4.668], [-3.108, 1.791, -4.672], [-4.662, 4.481, -4.68], [-6.212, -3.586, -2.781], [-1.553, 4.483, -2.781], [-4.659, -0.897, -2.781], [-6.212, 1.793, -2.781], [-1.553, -0.897, -2.781], [-3.106, 1.793, -2.781], [-4.659, 4.483, -2.781], [-4.659, -2.69, -2.193], [-6.212, 0.0, -2.193], [-3.106, 0.0, -2.193], [-4.659, 2.69, -2.193], [0.0, 0.0, -2.193], [-1.553, 2.69, -2.193], [-3.106, 5.38, -2.193], [-4.659, -2.69, -0.294], [-6.212, 0.0, -0.294], [-3.106, 0.0, -0.294], [-4.659, 2.69, -0.294], [0.0, 0.0, -0.294], [-1.553, 2.69, -0.294], [-3.106, 5.38, -0.294], [-6.212, -3.586, 0.294], [-1.553, 4.483, 0.294], [-4.659, -0.897, 0.294], [-6.212, 1.793, 0.294], [-1.553, -0.897, 0.294], [-3.106, 1.793, 0.294], [-4.659, 4.483, 0.294], [-6.212, -3.586, 2.193], [-1.553, 4.483, 2.193], [-4.659, -0.897, 2.193], [-6.212, 1.793, 2.193], [-1.553, -0.897, 2.193], [-3.106, 1.793, 2.193], [-4.659, 4.483, 2.193], [-4.659, -2.69, 2.781], [-6.212, 0.0, 2.781], [-3.106, 0.0, 2.781], [-4.659, 2.69, 2.781], [0.0, 0.0, 2.781], [-1.553, 2.69, 2.781], [-3.106, 5.38, 2.781], [-4.657, -2.687, 4.688], [-6.208, 0.0, 4.688], [-3.108, 0.001, 4.688], [-4.66, 2.691, 4.687], [0.001, -0.002, 4.69], [-1.555, 2.687, 4.689], [-3.109, 5.38, 4.688], [-6.208, -3.585, 5.258], [-1.552, 4.485, 5.254], [-4.657, -0.895, 5.272], [-6.208, 1.793, 5.267], [-1.556, -0.896, 5.261], [-3.111, 1.792, 5.265], [-4.661, 4.482, 5.268], [-1.551, 4.485, 7.159], [-6.204, -3.582, 7.164], [-1.558, -0.897, 7.175], [-6.204, 1.798, 7.182], [-3.114, 1.79, 7.182], [-4.664, 4.48, 7.186], [-4.656, -0.89, 7.192], [-1.552, 2.69, 7.715], [-0.001, 0.004, 7.727], [-3.104, 5.374, 7.73], [-6.218, 0.003, 7.749], [-4.66, -2.684, 7.757], [-3.102, 0.002, 7.759], [-4.657, 2.692, 7.767], [-1.556, 2.682, 9.621], [-0.02, 0.005, 9.634], [-3.104, 5.366, 9.655], [-6.242, 0.01, 9.665], [-4.667, -2.669, 9.692], [-3.088, 0.003, 9.721], [-4.654, 2.7, 9.73], [-6.235, -3.585, 10.24], [-6.252, 1.81, 10.265], [-1.53, -0.922, 10.247], [-1.574, 4.442, 10.257], [-4.689, -0.861, 10.297], [-3.067, 1.815, 10.283], [-4.661, 4.522, 10.307], [-2.637, 3.503, 12.372], [-0.764, 1.34, 12.383], [-2.992, -2.433, 12.411], [-6.685, 1.854, 12.42], [-4.863, -0.311, 12.434], [-2.662, -0.264, 12.796], [-4.514, 1.889, 12.825], [-2.248, 1.952, 12.821], [-2.332, 5.655, 12.834], [-4.814, -4.031, 12.862], [-6.674, -1.878, 12.867], [-4.103, 4.115, 12.859], [-0.384, -0.203, 12.882], [-4.419, -1.808, 12.952], [-6.28, 0.344, 12.965], [-3.052, 1.259, 14.318], [-1.199, -0.893, 14.332], [-4.911, 3.408, 14.341], [-7.102, -0.361, 14.367], [-5.233, -2.516, 14.371], [-2.671, 3.466, 14.682], [-0.811, 1.316, 14.687], [-2.98, -2.454, 14.686], [-6.713, 1.856, 14.692], [-4.846, -0.301, 14.694], [-2.591, -0.22, 15.0], [-4.446, 1.928, 15.007], [-2.284, 5.698, 15.013], [-4.755, -3.992, 15.024], [-6.628, -1.837, 15.028], [-3.45, -0.971, 16.311], [-5.314, 1.181, 16.314], [-1.282, 2.79, 16.317], [-5.628, -4.74, 16.317], [-3.143, 4.944, 16.313], [-7.091, -0.354, 16.66], [-1.19, -0.892, 16.652], [-4.914, 3.408, 16.656], [-3.052, 1.258, 16.649], [-5.226, -2.508, 16.663], [-4.827, -0.28, 16.986], [-6.691, 1.87, 16.986], [-2.656, 3.483, 16.981], [-0.792, 1.331, 16.984], [-2.965, -2.433, 16.982], [-5.692, -1.028, 18.281], [-1.344, 6.503, 18.282], [-3.518, 2.736, 18.282], [-1.656, 0.585, 18.282], [-3.828, -3.181, 18.28], [-3.121, 4.962, 18.615], [-3.432, -0.953, 18.614], [-5.605, -4.719, 18.615], [-5.295, 1.199, 18.616], [-1.258, 2.812, 18.615], [-7.074, -0.341, 18.946], [-1.171, -0.879, 18.943], [-4.897, 3.423, 18.947], [-3.035, 1.273, 18.946], [-5.209, -2.493, 18.946], [-1.721, 4.291, 20.252], [-2.029, -1.626, 20.245], [-5.756, 2.682, 20.257], [-3.893, 0.532, 20.254], [-6.072, -3.237, 20.25], [-3.807, -3.164, 20.561], [-5.677, -1.008, 20.561], [-1.641, 0.598, 20.571], [-1.33, 6.519, 20.566], [-3.497, 2.749, 20.575], [-3.1, 4.976, 20.91], [-3.41, -0.936, 20.898], [-5.591, -4.706, 20.906], [-5.276, 1.216, 20.911], [-1.245, 2.824, 20.916]]}, "structure_relaxed_in_r2scan": {"lattice_angstrom": [[-1.553, 8.069, 0.0], [-6.212, -5.38, 0.0], [-2.105, -2.45, 36.849]], "species": ["B", "B", "B", "B", "B", "V", "V", "V", "V", "V", "B", "B", "B", "B", "B", "B", "B", "B", "B", "B", "V", "V", "V", "V", "V", "B", "B", "B", "B", "N", "N", "N", "N", "N", "N", "N", "Al", "Al", "Al", "Al", "Al", "Al", "Al", "N", "N", "N", "N", "N", "N", "N", "Al", "Al", "Al", "Al", "Al", "Al", "Al", "N", "N", "N", "N", "N", "N", "N", "Al", "Al", "Al", "Al", "Al", "Al", "Al", "N", "N", "N", "N", "N", "N", "N", "Al", "Al", "Al", "Al", "Al", "Al", "Al", "N", "N", "N", "N", "N", "N", "N", "Al", "Al", "Al", "Al", "Al", "Al", "Al", "N", "N", "N", "N", "N", "N", "N", "Al", "Al", "Al", "Al", "Al", "Al", "Al", "N", "N", "N", "N", "N", "N", "N", "Al", "Al", "Al", "Al", "Al", "Al", "Al", "N", "N", "N", "N", "N", "N", "N", "Al", "Al", "Al", "Al", "Al", "Al", "Al", "N", "N", "N", "N", "N", "N", "N", "Al", "Al", "Al", "Al", "Al", "Al", "Al", "B", "B", "B", "B", "B", "V", "V", "B", "V", "V", "V", "B", "B", "B", "B", "B", "B", "B", "B", "B", "V", "V", "V", "V", "V", "B", "B", "B", "B", "B", "B", "B", "B", "B", "B", "V", "V", "V", "V", "V", "B", "B", "B", "B", "B", "B", "B", "B", "B", "B", "V", "V", "V", "V", "V", "B", "B", "B", "B", "B", "B", "B", "B", "B", "B", "V", "V", "V", "V", "V", "B", "B", "B", "B", "B"], "cartesian_positions_angstrom": [[-2.154, 0.759, -14.65], [-4.003, 2.944, -14.6], [-4.324, -2.989, -14.601], [-1.838, 6.659, -14.629], [-6.187, -0.866, -14.582], [-3.924, -0.786, -14.321], [-6.096, -4.536, -14.329], [-5.78, 1.371, -14.218], [-3.618, 5.153, -14.3], [-1.738, 2.982, -14.299], [-3.515, 1.493, -13.93], [-1.675, -0.709, -13.948], [-5.37, 3.639, -13.885], [-5.695, -2.322, -13.862], [-1.333, 5.205, -13.856], [-4.374, 0.747, -12.664], [-6.243, 2.862, -12.666], [-2.49, -1.433, -12.551], [-6.53, -3.114, -12.508], [-2.184, 4.433, -12.494], [-2.111, 0.813, -12.496], [-1.824, 6.753, -12.495], [-3.956, 3.025, -12.355], [-6.032, -0.727, -12.308], [-4.284, -2.876, -12.28], [-6.029, -4.682, -11.814], [-3.693, -0.468, -11.723], [-1.673, 2.939, -11.681], [-3.401, 5.294, -11.639], [-0.009, 0.043, -10.355], [-3.132, -0.02, -10.295], [-6.232, -0.043, -10.293], [-4.592, 2.694, -10.278], [-4.616, -2.736, -10.148], [-1.568, 2.735, -10.144], [-3.142, 5.4, -10.118], [-6.149, 1.783, -9.79], [-4.695, -0.943, -9.658], [-1.57, -0.872, -9.666], [-6.192, -3.541, -9.642], [-3.128, 1.791, -9.668], [-1.559, 4.527, -9.617], [-4.666, 4.432, -9.615], [-6.214, 1.795, -7.836], [-1.547, -0.878, -7.776], [-4.658, -0.894, -7.756], [-6.219, -3.588, -7.752], [-3.104, 1.775, -7.763], [-1.553, 4.495, -7.728], [-4.654, 4.468, -7.712], [-6.208, 0.015, -7.179], [-7.751, 2.689, -7.18], [-4.663, 2.673, -7.179], [-4.656, -2.694, -7.17], [-1.561, 2.69, -7.167], [-3.105, -0.002, -7.161], [-3.11, 5.387, -7.163], [-4.663, -2.689, -5.268], [-6.208, 0.007, -5.275], [-3.103, -0.004, -5.266], [-4.662, 2.68, -5.274], [0.006, -0.003, -5.278], [-1.556, 2.689, -5.267], [-3.106, 5.386, -5.264], [-6.212, -3.587, -4.683], [-1.551, 4.486, -4.685], [-4.66, -0.897, -4.681], [-6.21, 1.792, -4.675], [-1.549, -0.895, -4.677], [-3.107, 1.792, -4.68], [-4.66, 4.48, -4.688], [-6.212, -3.586, -2.781], [-1.553, 4.483, -2.781], [-4.659, -0.897, -2.781], [-6.212, 1.793, -2.781], [-1.553, -0.897, -2.781], [-3.106, 1.793, -2.781], [-4.659, 4.483, -2.781], [-4.659, -2.69, -2.193], [-6.212, 0.0, -2.193], [-3.106, 0.0, -2.193], [-4.659, 2.69, -2.193], [0.0, 0.0, -2.193], [-1.553, 2.69, -2.193], [-3.106, 5.38, -2.193], [-4.659, -2.69, -0.294], [-6.212, 0.0, -0.294], [-3.106, 0.0, -0.294], [-4.659, 2.69, -0.294], [0.0, 0.0, -0.294], [-1.553, 2.69, -0.294], [-3.106, 5.38, -0.294], [-6.212, -3.586, 0.294], [-1.553, 4.483, 0.294], [-4.659, -0.897, 0.294], [-6.212, 1.793, 0.294], [-1.553, -0.897, 0.294], [-3.106, 1.793, 0.294], [-4.659, 4.483, 0.294], [-6.212, -3.586, 2.193], [-1.553, 4.483, 2.193], [-4.659, -0.897, 2.193], [-6.212, 1.793, 2.193], [-1.553, -0.897, 2.193], [-3.106, 1.793, 2.193], [-4.659, 4.483, 2.193], [-4.659, -2.69, 2.781], [-6.212, 0.0, 2.781], [-3.106, 0.0, 2.781], [-4.659, 2.69, 2.781], [0.0, 0.0, 2.781], [-1.553, 2.69, 2.781], [-3.106, 5.38, 2.781], [-4.66, -2.686, 4.681], [-6.213, 0.002, 4.682], [-3.11, 0.002, 4.68], [-4.661, 2.693, 4.68], [-0.003, 0.001, 4.682], [-1.558, 2.69, 4.681], [-3.111, 5.38, 4.68], [-6.213, -3.583, 5.267], [-1.556, 4.485, 5.265], [-4.66, -0.894, 5.275], [-6.212, 1.797, 5.27], [-1.558, -0.895, 5.268], [-3.112, 1.794, 5.272], [-4.664, 4.485, 5.274], [-1.56, 4.483, 7.161], [-6.216, -3.581, 7.164], [-1.562, -0.897, 7.168], [-6.212, 1.801, 7.17], [-3.118, 1.793, 7.176], [-4.668, 4.487, 7.179], [-4.661, -0.888, 7.179], [-1.561, 2.69, 7.747], [-0.008, 0.003, 7.744], [-3.109, 5.378, 7.756], [-6.224, 0.006, 7.754], [-4.67, -2.681, 7.768], [-3.106, 0.003, 7.773], [-4.663, 2.697, 7.777], [-1.568, 2.679, 9.638], [-0.02, 0.002, 9.629], [-3.111, 5.366, 9.661], [-6.244, 0.016, 9.643], [-4.689, -2.663, 9.675], [-3.101, 0.004, 9.697], [-4.667, 2.714, 9.7], [-6.24, -3.595, 10.257], [-6.242, 1.808, 10.258], [-1.537, -0.916, 10.275], [-1.565, 4.458, 10.27], [-4.699, -0.859, 10.283], [-3.104, 1.81, 10.309], [-4.689, 4.526, 10.31], [-2.637, 3.48, 12.375], [-0.755, 1.323, 12.388], [-3.001, -2.47, 12.401], [-6.689, 1.832, 12.416], [-4.869, -0.334, 12.427], [-2.638, -0.292, 12.828], [-4.499, 1.867, 12.854], [-2.222, 1.945, 12.863], [-2.32, 5.64, 12.853], [-4.808, -4.041, 12.882], [-6.67, -1.886, 12.878], [-4.084, 4.096, 12.902], [-0.36, -0.203, 12.93], [-4.408, -1.826, 12.969], [-6.27, 0.331, 12.987], [-3.035, 1.248, 14.339], [-1.184, -0.906, 14.355], [-4.898, 3.392, 14.36], [-7.089, -0.374, 14.385], [-5.218, -2.53, 14.389], [-2.658, 3.452, 14.698], [-0.805, 1.301, 14.703], [-2.967, -2.469, 14.695], [-6.706, 1.84, 14.708], [-4.833, -0.316, 14.702], [-2.581, -0.235, 15.011], [-4.438, 1.911, 15.013], [-2.277, 5.681, 15.021], [-4.749, -4.011, 15.025], [-6.621, -1.857, 15.029], [-3.436, -0.982, 16.321], [-5.296, 1.17, 16.327], [-1.265, 2.779, 16.33], [-5.61, -4.75, 16.332], [-3.13, 4.932, 16.324], [-7.078, -0.368, 16.69], [-1.172, -0.904, 16.681], [-4.898, 3.402, 16.682], [-3.035, 1.249, 16.677], [-5.214, -2.523, 16.689], [-4.815, -0.294, 16.993], [-6.678, 1.856, 16.995], [-2.645, 3.469, 16.989], [-0.782, 1.317, 16.992], [-2.953, -2.446, 16.99], [-5.671, -1.034, 18.303], [-1.323, 6.494, 18.305], [-3.497, 2.729, 18.302], [-1.634, 0.578, 18.304], [-3.807, -3.187, 18.302], [-3.101, 4.954, 18.636], [-3.415, -0.965, 18.631], [-5.596, -4.738, 18.632], [-5.276, 1.187, 18.633], [-1.238, 2.802, 18.636], [-7.053, -0.35, 18.976], [-1.151, -0.887, 18.972], [-4.877, 3.418, 18.974], [-3.014, 1.265, 18.971], [-5.188, -2.5, 18.975], [-1.698, 4.286, 20.278], [-2.004, -1.629, 20.273], [-5.737, 2.678, 20.28], [-3.87, 0.529, 20.278], [-6.05, -3.239, 20.28], [-3.788, -3.169, 20.584], [-5.662, -1.01, 20.587], [-1.614, 0.603, 20.6], [-1.299, 6.52, 20.593], [-3.473, 2.749, 20.596], [-3.077, 4.973, 20.944], [-3.387, -0.937, 20.925], [-5.568, -4.706, 20.943], [-5.25, 1.216, 20.945], [-1.221, 2.823, 20.957]]}}], "notes_on_the_results": {"notes": ["the search could add or remove atoms at the chemical potentials given, as if from a reservoir, and the interface energy includes what that gained; had the two crystals been their only source, with pure elements left over, the same cells would give 2.69 J/m², or less if those elements reacted in turn"]}, "run_times": ["structure search with the learned potential PET-MAD, 4 runs (99 to 230 atoms): 706 to 1,478 s each on 16 vCPUs (AMD EPYC).", "r²SCAN relaxation in our DFT code, 3 runs (99 to 230 atoms): 189 to 284 s each on 16 vCPUs (AMD EPYC, Intel Xeon).", "r²SCAN single point in our DFT code (99 atoms): 205 s on 16 vCPUs (AMD EPYC).", "r²SCAN single point in our DFT code, 2 runs (124 to 230 atoms): 88 to 185 s each on 16 vCPUs (AMD EPYC)."]}